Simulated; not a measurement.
{"formula": "C10H10N4NiS4", "space_group": "C2/c", "property": "electric field gradients and quadrupole couplings", "method": {"name": "r²SCAN+rVV10", "program": "our DFT code", "known_error": "In our tests on 74 crystals, 83 quadrupole couplings of various elements lay typically 10% from the measured ones, and within 25% four times in five, though small ones can be far off."}, "notes": ["The gradients are for atoms at rest. Vzz is the tensor's principal value of largest size. A coupling is the size of eQVzz/h, for the isotope's tabulated quadrupole moment Q (Stone, IAEA, INDC(NDS)-0833, 2021). A site's number counts its element's sites in the structure's order.", "The gradient at Ni is less sure than the known error says. In our repeats of gradients over 0.3 × 10²¹ V/m² that passed our other checks, our DFT code's and VASP's sizes differed by over a quarter at 17 of 48 sites of Ni and 12 of 44 of Ir, against 4% of all others.", "Our tests had no ²H, and no ¹⁴N in a molecule. Where water or a CH₃, NH₃ or NH₄ group turns, a measured coupling is an average, and can be far smaller."], "caution": "The crystal's structure or ground state is in some doubt; see the notes after the results.", "values": {"sites": {"Ni": {"Vzz_1e21_V_per_m2": -13.5, "asymmetry": 0.09, "isotope": "61Ni", "quadrupole_coupling_size_MHz": 52.8, "highest_NQR_line_MHz": 26.4}, "C1": {"Vzz_1e21_V_per_m2": 0.87, "asymmetry": 0.78}, "C2": {"Vzz_1e21_V_per_m2": 1.83, "asymmetry": 0.38}, "C3": {"Vzz_1e21_V_per_m2": 3.67, "asymmetry": 0.32}, "C4": {"Vzz_1e21_V_per_m2": -3.42, "asymmetry": 0.07}, "C5": {"Vzz_1e21_V_per_m2": 3.78, "asymmetry": 0.06}, "N1": {"Vzz_1e21_V_per_m2": -6.03, "asymmetry": 0.09, "Vzz_axis": "at 84° to its shortest bond (to C)", "isotope": "14N", "quadrupole_coupling_size_MHz": 2.98, "highest_NQR_line_MHz": 2.3}, "N2": {"Vzz_1e21_V_per_m2": -7.84, "asymmetry": 0.25, "Vzz_axis": "towards a neighbouring C", "isotope": "14N", "quadrupole_coupling_size_MHz": 3.88, "highest_NQR_line_MHz": 3.14}, "H1": {"Vzz_1e21_V_per_m2": 2.54, "asymmetry": 0.08, "isotope": "2H", "quadrupole_coupling_size_MHz": 0.176, "highest_NQR_line_MHz": 0.135}, "H2": {"Vzz_1e21_V_per_m2": 2.63, "asymmetry": 0.09, "isotope": "2H", "quadrupole_coupling_size_MHz": 0.182, "highest_NQR_line_MHz": 0.14}, "H3": {"Vzz_1e21_V_per_m2": 2.76, "asymmetry": 0.09, "isotope": "2H", "quadrupole_coupling_size_MHz": 0.191, "highest_NQR_line_MHz": 0.148}, "H4": {"Vzz_1e21_V_per_m2": 2.7, "asymmetry": 0.09, "isotope": "2H", "quadrupole_coupling_size_MHz": 0.186, "highest_NQR_line_MHz": 0.144}, "H5": {"Vzz_1e21_V_per_m2": 2.59, "asymmetry": 0.07, "isotope": "2H", "quadrupole_coupling_size_MHz": 0.179, "highest_NQR_line_MHz": 0.138}, "S1": {"Vzz_1e21_V_per_m2": 16.4, "asymmetry": 0.17, "isotope": "33S", "quadrupole_coupling_size_MHz": 27.5, "highest_NQR_line_MHz": 13.8}, "S2": {"Vzz_1e21_V_per_m2": 17.7, "asymmetry": 0.3, "isotope": "33S", "quadrupole_coupling_size_MHz": 29.8, "highest_NQR_line_MHz": 15.1}}}, "structure": {"cell": {"a": 15.17, "b": 13.495, "c": 7.185, "beta": 104.61}, "sites": [["Ni", "4e", 0, 0.1739, 0.25], ["C", "8f", 0.0468, 0.3935, 0.2809], ["C", "8f", 0.0491, 0.0478, 0.7587], ["C", "8f", 0.0505, 0.2263, 0.7939], ["C", "8f", 0.0981, 0.4817, 0.3063], ["C", "8f", 0.1917, 0.1341, 0.7934], ["N", "8f", 0.0935, 0.1326, 0.7656], ["N", "8f", 0.1418, 0.4467, 0.824], ["H", "8f", 0.0663, 0.2405, 0.949], ["H", "8f", 0.0819, 0.2848, 0.7281], ["H", "8f", 0.2123, 0.2096, 0.7731], ["H", "8f", 0.2108, 0.0856, 0.6884], ["H", "8f", 0.2261, 0.108, 0.9378], ["S", "8f", 0.1037, 0.0629, 0.2736], ["S", "8f", 0.1052, 0.2823, 0.3253]], "relaxed_in": "r²SCAN+rVV10", "starting_structure": "a measured one from the Crystallography Open Database"}, "ground_state": {"method": "r²SCAN+rVV10", "program": "our DFT code", "energy_above_hull_meV_per_atom": 249, "magnetic_order": "none"}, "notes_on_the_results": {"notes": ["By Löwdin's projections, N1's p orbital along the axis of Vzz holds 1.46 electrons, and the two across it 1.19 each on average; N2's p orbital along the axis of Vzz holds 1.49 electrons, and the two across it 1.11 each on average. These counts move charge from anions to cations, so they compare only between sites with like neighbours, and to about 0.03 electron. In our tests such counts followed large changes of a gradient, but not always those of about 10%.", "The remaining notes are on the crystal's structure and ground state.", "Its volume ends 5% smaller than in the measured structure from which it began. The calculation leaves out thermal and zero-point expansion.", "In our tests on crystals of molecules, so narrow a gap in r²SCAN+rVV10 was typically 40 to 50% narrower than HSE06's."]}, "run_times": {"this_property": ["Our DFT code, r²SCAN+rVV10 single point with electric field gradients (58 atoms, 60 k-points): 47 s on 16 vCPUs (Intel Xeon).", "Our DFT code, r²SCAN+rVV10 single point (58 atoms, 60 k-points): 69 s on 16 vCPUs (Intel Xeon).", "Together these used 31 vCPU-minutes."]}}